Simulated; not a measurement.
{"title": "A matched pair for the selective deposition of Ru: RuCp₂, with AcOH as the inhibitor, on Ru(0001) and on SiO₂", "precursor": "RuCp₂ [bis(cyclopentadienyl)ruthenium]", "inhibitor": "AcOH [acetic acid]", "co-reactant": "H₂ [hydrogen]", "series": ["Selective deposition: each precursor, after AcOH [acetic acid], on two surfaces. The first is bare Ru(0001), and the second is amorphous SiO₂ with 4.1 OH per nm²", "Selective deposition: RuCp₂ [bis(cyclopentadienyl)ruthenium], after each inhibitor, on two surfaces. The first is bare Ru(0001), and the second is amorphous SiO₂ with 4.1 OH per nm²"], "method": "Plane-wave PAW DFT, on periodic slabs. Learned potentials quenched any glass and proposed the poses and paths, and r²SCAN+rVV10 refined the lowest, so it gives the structures, bond lengths and charges. The other functionals' energies are single points on those structures, with hybrids only where the slab has a gap. A lower pose or path may exist, and only a few sorts of first reaction were searched. On a layer those were up to three sorts at what is left of the surface, and one attack on the inhibitor.", "known_errors": "Such calculations failed our test of whether they predict a measured selectivity. A kinetic rule, which we fixed beforehand, turned their energies into a call of growth on one surface, on the other, or with no selectivity. It was right for 22 of 50 published cases (44%), where always saying “no selectivity” is right for 25. Of the 25 selective cases it got 6 and had 3 backwards, and it called 9 of the other 25 selective. Where all the functionals agreed it was right for 19 of 38. On 24 further cases it got 11, as does that same guess. This tests the slabs, the energies and that rule together, and says nothing of any one energy's accuracy. The simpler comparisons of rates that are given here weren't tested themselves, and neither they nor the methods' agreement should be read as a forecast of whether or where a film grows. Each surface is one small, ideal patch, which is taken to stay as it is. A rate is that of the most reactive site that was found, however scarce, so a face with few such sites can seem as reactive as one with many. Steps, grain boundaries, dirt, later reactions, the precursor's decomposition in the gas and the growth of nuclei are left out, so a ratio of first steps' rates isn't a film's selectivity. This method's transition states missed our check against measurements: r²SCAN+rVV10 put 18 of 19, mostly of small molecules on silicon and metals, lower against the gas than experiments do, and was off by 0.38 eV on average (76% of their mean size, or 3.7 decades in a rate at 250 °C), and rev-vdW-DF2 by 0.30 eV (59%). A second check judged r²SCAN+rVV10's mean errors by pass marks that we fixed beforehand. Its measurements are mostly of small molecules, and its desorptions mostly of weakly bound ones, near 200 K. The 55 free-energy barriers to desorption from metals were 22% off, mostly too high, which passes, but is no better than guessing one value for all (rev-vdW-DF2 was 30% off, mostly too low, and misses). Without Au and Ag r²SCAN+rVV10's error is 32%, which would miss. The 31 on bare oxides and graphite were 18% off, which passes (rev-vdW-DF2 was 29% off, and misses). The 20 prefactors of desorption were 1.5 decades off, mostly too high, which only just passes, but is no better than guessing one value for all. The 16 free-energy barriers to a first reaction on metals were 26% off, mostly too low, which misses (rev-vdW-DF2 was 26% off, mostly too low, and misses). The 14 free-energy barriers to a layer's decomposition on metals were 51% off, mostly too high, which misses, and is no better than guessing one value for all (rev-vdW-DF2 was 50% off, and misses). The worst was four times too high, in a perfect layer that left its fragments no free site, and 3 more layers gave no value. The 10 chances that a precursor reacts at a collision were 4.2 decades off, too high in 8, which misses, and is no better than guessing one value for all (rev-vdW-DF2 was 4.0 decades off, too high in 8, and misses). About half of those references are our estimates from the dose that saturates a face, whereas the calculation is for its best site. The 12 chances that H₂ or CH₄ reacts at a collision with a metal were 1.6 decades off, too high in 12, which passes (rev-vdW-DF2 was 1.0 decades off, too high in 10, and passes). The 43 full layers' densities were 27% off, which misses. On metals the outcome was right for 42 of 43 molecules that react on heating, and 18 of 27 that leave whole, which misses. Another 5 of its slowest cases hadn't ended. No rate was checked for a precursor of Mo, Ru or Hf, on a native oxide, or for any precursor on a layer. The SiO₂ slab isn't in its lowest form. The values here count from the slab as it was prepared, unless they say otherwise.", "definitions": "Energies are electronic ones, in eV, with no zero-point term. A binding energy, a top and a reaction energy count from the surface and the molecule apart, and are negative where they lie lower. A reaction's top is its highest saddle, or what stands in for one, and its products may lie higher still. Its barrier is that top above the whole molecule's bound state, as it's given. No barrier was searched between that state and the gas or a path's start, so the desorption barrier is taken as the binding's size. A reaction's values are those of the site where its path was followed, and its product may lie lower at another. A table of the fastest reaction's rates takes each method's own fastest at each temperature. But on a layer each reaction's way in from the gas was followed too, and gives the top where it's the harder step. A layer's loss counts from the intact layer, with any co-reactant apart. It's that of one of the better-held molecules, so a weaker one may go sooner, and the last ones later. A method that has no value for it is given r²SCAN+rVV10's in the fates. Those and the uptakes are a freshly dosed layer's, before any co-reactant. A star marks what is bound to the surface, and ·H a molecule or ligand that has taken up a hydrogen.", "rates": {"about": "Rates are by transition-state theory, from each named method's energies on r²SCAN+rVV10's structures, with a value for each temperature. The spread is the range of the methods' logarithms. rev-vdW-DF2 and optB88-vdW are close kin, so their agreement shows little. Gases are ideal, with their translation, rigid rotation, symmetry number and spin. Calculated vibrations are r²SCAN+rVV10's harmonic ones, of the whole molecule and of the surface's light atoms that it engages. A small imaginary one counts as real, and any under 50 cm⁻¹ is raised to that. Estimated vibrations come from a rule of ours, which turns a gas's rigid motions into soft vibrations and is fitted to calculated ones, so their prefactors are only typical ones. On 919 calculated states, most of them outside that fit, it misses the free energy's thermal part by 12% on average (about 13-fold in a rate at 280 °C), and by far more with bulky ligands, so it's shifted to match a like calculated state where there is one. For a bulky precursor that is bonded or reacting on an insulator's layer, that shift instead comes from fits of ours to how tightly its structure is held, made on about 4,000 calculated states. With each face left out in turn, they miss those states' thermal part by 5% on average (about threefold in a rate at 250 °C). They're less sure in the most crowded states, and at a top that is no saddle. On a conductor's layer the same fits are used, and are less sure, since they were made on insulators. They're corrected there by half of their mean miss on the clean face, for that precursor or else for others. Every site is taken to cover 0.2 nm², to match the calculated one, to ignore its neighbours and to trap each molecule that strikes it while it's empty. Desorption follows from that by detailed balance. “At once” marks a constant over kT/h, about 10¹³ s⁻¹, where this theory fails and no spread is given. A reaction's rate is how fast an unreacted site is converted for good, if that were its only reaction. A product can fall back until its by-product leaves, or until a further step uses it up, which is assumed to take a second. Only the time that a site spends unreacted is counted, so a rate can exceed that step's. A layer's group that leaves as a molecule counts as lost only once it's in the gas. An H atom that splits off an arriving molecule on a metal is assumed not to return. The rate includes the wait for a molecule, so it can't exceed the collisions, and methods that all reach that limit may still differ on the barrier. Tunnelling, other conformers and a weakly bound molecule's free gliding are left out, so the spread isn't the whole error. These are single steps on an ideal face, and not rates of growth.", "celsius": [150, 250, 350], "pressures_Pa": {"precursor": 10, "inhibitor": 100, "co-reactant": 100}}, "surfaces": {"Ru(0001)": {"is": "bare Ru(0001)", "work_function_eV": {"r²SCAN+rVV10": 5.15}}, "SiO₂": {"is": "amorphous SiO₂ with 4.1 OH per nm²", "note": "This is one patch of 1.5 nm² of one glass, whose sites differ from each other and from other patches'. It has strained small rings, and hollows about 5 Å deep.", "slab's_band_edges_from_the_vacuum_eV": {"r²SCAN+rVV10": {"highest_filled": -8.15, "lowest_empty": -1.93}, "HSE06-D3(BJ)": {"highest_filled": -9.09, "lowest_empty": -1.75}}}}, "precursor_on_the_clean_surfaces": {"Ru(0001)": {"cell": "1.01 nm², 64 atoms before the gas, 3×3 k-points and 510 eV", "doubts": ["Some of these results are doubtful; see the notes after them."], "whole_molecule": {"shortest_distances_Å": {"its Ru to the face's Ru": 2.47, "its C to the face's Ru": 2.13}, "its_most_stretched_bond": "Ru–C, by 111%", "bader_charge_of_the_bound_molecule_e": -0.47, "binding_energy_eV": {"r²SCAN+rVV10": -2.71, "rev-vdW-DF2": -2.33, "optB88-vdW": -2.21, "spread": "0.50 eV (18%)"}, "vibrations": "calculated"}, "fastest_reaction_by_r²SCAN+rVV10_at_250_C": {"equation": "RuCp₂ → C₁₀H₉Ru* + H*, by C–H scission", "doubts": ["Some of these results are doubtful; see the notes after them."], "sort": "scission of one of its C–H bonds", "lengths_at_its_top_Å": {"C–H, parting": 1.55}, "bader_charge_of_the_gas's_atoms_at_its_end_e": -0.76, "vibrations": "calculated", "log10_prefactor_per_second_at_250_C": 12.5, "notes_on_the_results": {"doubts": ["By r²SCAN+rVV10 at 250 °C its H could return within a second, so its rate holds only if that H is carried off."]}}, "notes_on_the_results": {"doubts": ["The bound molecule comes within 2.9 Å of its periodic image, so its energy includes that contact.", "The bound molecule has a bond far longer than in the gas (Ru–C, by 111%), so it's only loosely called whole. Its binding, and the barriers that count from it, are those of a molecule that has already opened or partly come apart."]}}}, "inhibitor_on_the_clean_surfaces": {"Ru(0001)": {"cell": "1.01 nm², 64 atoms before the gas, 3×3 k-points and 540 eV", "whole_molecule": {"shortest_distances_Å": {"its O to the face's Ru": 2.15}, "its_most_stretched_bond": "O–H, by 4%", "bader_charge_of_the_bound_molecule_e": -0.04, "binding_energy_eV": {"r²SCAN+rVV10": -1.11, "rev-vdW-DF2": -0.92, "optB88-vdW": -0.95, "spread": "0.19 eV (17%)"}, "vibrations": "calculated", "desorption": {"log10_prefactor_per_second_at_250_C": 16.7, "log10_rate_constant_per_second": {"r²SCAN+rVV10": [4.2, 6.6, 8.2], "rev-vdW-DF2": [6.4, 8.4, 9.7], "optB88-vdW": [6.1, 8.1, 9.5], "spread": [2.2, 1.8, 1.5]}}}, "fastest_reaction_by_r²SCAN+rVV10_at_250_C": {"equation": "AcOH → OAc* + H*, by O–H scission", "doubts": ["Some of these results are doubtful; see the notes after them."], "sort": "scission of its O–H bond", "lengths_at_its_top_Å": {"O–H, parting": 1.25}, "bader_charge_of_the_gas's_atoms_at_its_end_e": -0.89, "reaction_energy_eV": {"r²SCAN+rVV10": -2.26, "rev-vdW-DF2": -1.93, "optB88-vdW": -1.94, "spread": "0.33 eV (15%)"}, "vibrations": "calculated and estimated", "log10_prefactor_per_second_at_250_C": 12.8, "notes_on_the_results": {"doubts": ["Its reaction energy is that of a lower form of the product, to which no way was calculated."]}}, "other_reactions": [{"equation": "AcOH → C₂H₃O₂* + H*, by C–H scission", "doubts": ["Some of these results are doubtful; see the notes after them."], "r²SCAN+rVV10": {"reaction_energy_eV": -1.68}, "notes_on_the_results": {"doubts": ["Its reaction energy is that of a lower form of the product, to which no way was calculated."]}}]}, "SiO₂": {"cell": "1.45 nm², 101 atoms before the gas, 1×1 k-points and 540 eV", "whole_molecule": {"shortest_distances_Å": {"its O to the face's H": 1.74, "its H to the face's O": 1.82}, "bader_charge_of_the_bound_molecule_e": 0.03, "binding_energy_eV": {"r²SCAN+rVV10": -1.1, "rev-vdW-DF2": -1.05, "optB88-vdW": -1.18, "HSE06-D3(BJ)": -1.12, "ωB97M-V": -1.06, "spread": "0.13 eV (12%)"}, "vibrations": "calculated", "desorption": {"log10_prefactor_per_second_at_250_C": 17.8, "log10_rate_constant_per_second": {"r²SCAN+rVV10": [5.9, 8.2, 9.7], "rev-vdW-DF2": [6.5, 8.7, 10.1], "optB88-vdW": [4.9, 7.4, 9.0], "HSE06-D3(BJ)": [5.7, 8.0, 9.6], "ωB97M-V": [6.4, 8.6, 10.0], "spread": [1.6, 1.3, 1.1]}}}, "fastest_reaction_by_r²SCAN+rVV10_at_250_C": {"equation": "OH* + AcOH → OAc* + H₂O", "sort": "condensation of its O–H with the face's O–H group", "lengths_at_its_top_Å": {"O–H, parting": 1.17, "Si–O, parting": 1.78, "H–O, forming": 1.22, "Si–O, forming": 1.84}, "reaction_energy_with_the_by_product_in_the_gas_eV": {"r²SCAN+rVV10": 0.02, "rev-vdW-DF2": 0.08, "optB88-vdW": -0.01, "HSE06-D3(BJ)": 0.03, "ωB97M-V": -0.02, "spread": "0.10 eV"}, "the_same_with_the_product_settled_to_a_lower_form_which_the_rates_do_not_use_eV": {"r²SCAN+rVV10": -0.14, "rev-vdW-DF2": -0.14, "optB88-vdW": -0.2, "HSE06-D3(BJ)": -0.17, "ωB97M-V": -0.16, "spread": "0.06 eV (43%)"}, "desorption_barrier_of_the_by_product_eV": {"r²SCAN+rVV10": 0.55, "rev-vdW-DF2": 0.53, "optB88-vdW": 0.59, "HSE06-D3(BJ)": 0.54, "ωB97M-V": 0.48, "spread": "0.11 eV (20%)"}, "vibrations": "calculated", "log10_prefactor_per_second_at_250_C": 12.2}, "other_reactions": [{"equation": "AcOH → OAc* + H*, by O–H scission, opening one of the face's Si–O bonds", "doubts": ["Its top is the highest structure on the lowest way through all that DFT's search calculated, and may be no true saddle.", "Some of these results are doubtful; see the notes after them."], "r²SCAN+rVV10": {"reaction_energy_eV": -0.92}, "notes_on_the_results": {"doubts": ["At 250 °C its product mostly falls back.", "Its top has no imaginary vibration among the atoms that were moved, so it's very flat, or needs more of the face to move."]}}]}}, "inhibitor_layers": {"Ru(0001)": {"form": "a layer of C₂H₃O₂ from AcOH, held by O–Ru bonds (AcOH → C₂H₃O₂* + ½ H₂)", "molecules_in_the_cell": 12, "molecules_per_nm2": 7.6, "height_Å": 4.6, "bonds_to_the_face": {"O–Ru": {"for_each_molecule": 2.0, "mean_Å": 2.08}}, "share_of_the_face_hidden_from_above": 0.99, "widest_opening_from_above_Å": 0.4, "widest_opening_with_one_missing_Å": 2.1, "energy_of_adding_the_first_eV": {"r²SCAN+rVV10": -1.55, "rev-vdW-DF2": -1.35, "optB88-vdW": -1.44, "spread": "0.20 eV (13%)"}, "loss_by_heat": {"equation": "C₂H₃O₂* → C₂H₃O* + O*", "doubts": ["An acid's layer on a metal may also decompose by C–H scission, which wasn't searched, and so may go far sooner than this.", "Some of these results are doubtful; see the notes after them."], "reaction_energy_eV": {"r²SCAN+rVV10": 2.07, "rev-vdW-DF2": 2.01, "optB88-vdW": 2.04, "spread": "0.06 eV (3%)"}, "vibrations": "calculated and estimated", "log10_rate_of_crossing_its_top_per_molecule_per_second": {"r²SCAN+rVV10": [-19.1, -12.9, -8.7], "rev-vdW-DF2": [-18.3, -12.3, -8.2], "optB88-vdW": [-19.3, -13.0, -8.8], "spread": [1.0, 0.7, 0.6]}, "notes_on_the_results": {"doubts": ["By r²SCAN+rVV10 at 250 °C its product mostly falls back, so its rate of crossing is an upper limit on its decomposing by this path.", "In C₂H₃O₂* → C₂H₃O* + O* nothing was followed to the gas. Its products lie where the path ended, which may be far above their lowest places. So the molecule may decompose nearly as fast as it crosses that top."]}}, "loss_by_H₂": {"equation": "C₂H₃O₂* + H₂ → AcOH + H*", "doubts": ["Some of these results are doubtful; see the notes after them."], "reaction_energy_with_the_by_product_in_the_gas_eV": {"r²SCAN+rVV10": 1.78, "rev-vdW-DF2": 1.55, "optB88-vdW": 1.76, "spread": "0.23 eV (13%)"}, "vibrations": "calculated", "notes_on_the_results": {"doubts": ["This is of H₂'s binding. The face has rearranged under the bound molecule, in that 1 of its Ru–O bonds parted. The binding includes that, and no barrier to it was searched for."]}}}, "SiO₂": {"form": "a layer of C₂H₃O₂ from AcOH, held by O–Si bonds, in place of some of the face's OH (AcOH + OH* → C₂H₃O₂* + H₂O)", "molecules_in_the_cell": 5, "molecules_per_nm2": 3.4, "height_Å": 2.2, "bonds_to_the_face": {"O–Si": {"for_each_molecule": 1.0, "mean_Å": 1.65}}, "hydrogen_bonds": {"the face's O–H to its O": {"for_each_molecule": 0.2, "mean_Å": 1.73}}, "share_of_the_face_hidden_from_above": 0.6, "widest_opening_from_above_Å": 4.5, "widest_opening_with_one_missing_Å": 7.0, "face's_protons_left_in_the_cell": {"O–H": 1}, "energy_of_adding_the_first_eV": {"r²SCAN+rVV10": -0.14, "rev-vdW-DF2": -0.14, "optB88-vdW": -0.2, "HSE06-D3(BJ)": -0.17, "ωB97M-V": -0.16, "spread": "0.06 eV (43%)"}, "loss_by_heat": {"equation": "C₂H₃O₂* + H* → AcOH", "doubts": ["Some of these results are doubtful; see the notes after them."], "reaction_energy_with_the_by_product_in_the_gas_eV": {"r²SCAN+rVV10": 1.58, "rev-vdW-DF2": 1.35, "optB88-vdW": 1.54, "HSE06-D3(BJ)": 1.57, "ωB97M-V": 1.6, "spread": "0.25 eV (16%)"}, "vibrations": "calculated", "log10_rate_per_molecule_per_second": {"r²SCAN+rVV10": [0.2, 3.3, 5.2], "rev-vdW-DF2": [2.6, 4.8, 6.3], "optB88-vdW": [0.8, 3.9, 5.8], "HSE06-D3(BJ)": [0.0, 2.8, 4.6], "ωB97M-V": [0.0, 3.3, 5.2], "spread": [2.6, 2.0, 1.7]}, "notes_on_the_results": {"doubts": ["The step C₂H₃O₂* + H* → AcOH uses up a cell's 1 remaining acidic H, so by itself it can take at most 1 of its 5 molecules, and only thins the layer.", "The layer is crowded, in that its weakest molecule gains 0.3 eV less than a lone one in r²SCAN+rVV10. Any one molecule's loss can relieve that, so a fast loss may only thin the layer."]}}, "loss_by_H₂": {"equation": "C₂H₃O₂* + H₂ → AcOH + H*", "doubts": ["Some of these results are doubtful; see the notes after them."], "reaction_energy_with_the_by_product_in_the_gas_eV": {"r²SCAN+rVV10": 1.15, "rev-vdW-DF2": 1.04, "optB88-vdW": 1.22, "HSE06-D3(BJ)": 1.04, "ωB97M-V": 1.14, "spread": "0.18 eV (16%)"}, "vibrations": "calculated", "notes_on_the_results": {"doubts": ["The layer is crowded, in that its weakest molecule gains 0.3 eV less than a lone one in r²SCAN+rVV10. Any one molecule's loss can relieve that, so a fast loss may only thin the layer."]}}}}, "precursor_on_a_full_layer": {"Ru(0001)": {"whole_molecule": {"shortest_distances_Å": {"its C to an inhibitor's H": 2.82}, "height_of_its_Ru_above_the_undisturbed_layer's_highest_heavy_atom_Å": 4.8, "bader_charge_of_the_bound_molecule_e": 0.01, "binding_energy_eV": {"r²SCAN+rVV10": -0.38, "rev-vdW-DF2": -0.32, "optB88-vdW": -0.47, "spread": "0.15 eV (39%)"}, "vibrations": "estimated", "desorption": {"log10_rate_constant_per_second": {"r²SCAN+rVV10": ["at once", "at once", "at once"], "rev-vdW-DF2": ["at once", "at once", "at once"], "optB88-vdW": [12.1, 12.9, "at once"]}}}}, "SiO₂": {"note": "These take the layer as given, though r²SCAN+rVV10 doesn't show it to stay at 150 or 250 or 350 °C.", "cell": "1.45 nm², with 126 atoms in the slab and its layer, 1×1 k-points and a cutoff of 540 eV", "whole_molecule": {"shortest_distances_Å": {"its H to an inhibitor's O": 2.54}, "height_of_its_Ru_above_the_undisturbed_layer's_highest_heavy_atom_Å": 0.3, "bader_charge_of_the_bound_molecule_e": 0.02, "binding_energy_eV": {"r²SCAN+rVV10": -0.68, "rev-vdW-DF2": -0.59, "optB88-vdW": -0.86, "HSE06-D3(BJ)": -0.7, "ωB97M-V": -0.75, "spread": "0.27 eV (40%)"}, "vibrations": "estimated", "desorption": {"log10_prefactor_per_second_at_250_C": 16.3, "log10_rate_constant_per_second": {"r²SCAN+rVV10": [9.5, 10.8, 11.7], "rev-vdW-DF2": [10.6, 11.7, 12.4], "optB88-vdW": [7.3, 9.1, 10.2], "HSE06-D3(BJ)": [9.3, 10.7, 11.6], "ωB97M-V": [8.7, 10.1, 11.1], "spread": [3.3, 2.6, 2.2]}}}, "fastest_reaction_by_r²SCAN+rVV10_at_250_C": {"equation": "O–H* + RuCp₂ → O–Ru(C₅H₅)* + CpH", "doubts": ["Some of these results are doubtful; see the notes after them."], "sort": "exchange of its C₅H₅ with the face's O–H", "lengths_at_its_top_Å": {"O–H, parting": 1.2, "H–C, forming": 1.47, "Ru–O, forming": 2.43}, "reaction_energy_with_the_by_product_in_the_gas_eV": {"r²SCAN+rVV10": 2.03, "rev-vdW-DF2": 2.07, "optB88-vdW": 1.78, "HSE06-D3(BJ)": 2.15, "ωB97M-V": 2.03, "spread": "0.37 eV (18%)"}, "desorption_barrier_of_the_by_product_eV": {"r²SCAN+rVV10": 0.38, "rev-vdW-DF2": 0.28, "optB88-vdW": 0.42, "HSE06-D3(BJ)": 0.14, "ωB97M-V": 0.25, "spread": "0.28 eV (74%)"}, "vibrations": "estimated", "log10_prefactor_per_second_at_250_C": 11.3, "notes_on_the_results": {"doubts": ["Its saddle wasn't followed down to the reactants and the products."]}}}}, "precursor_on_a_layer_with_one_molecule_missing": {"Ru(0001)": {"not_searched": ["The products of an attack at the O that anchors the inhibitor, with a ligand going to the face's Ru didn't keep their bonds as DFT relaxed them."], "whole_molecule": {"shortest_distances_Å": {"its C to an inhibitor's H": 2.56}, "height_of_its_Ru_above_the_undisturbed_layer's_highest_heavy_atom_Å": 3.2, "bader_charge_of_the_bound_molecule_e": 0.02, "binding_energy_eV": {"r²SCAN+rVV10": -0.51, "rev-vdW-DF2": -0.4, "optB88-vdW": -0.6, "spread": "0.20 eV (39%)"}, "vibrations": "estimated", "desorption": {"log10_prefactor_per_second_at_250_C": 16.3, "log10_rate_constant_per_second": {"r²SCAN+rVV10": [11.6, 12.5, 13.1], "rev-vdW-DF2": [12.9, "at once", "at once"], "optB88-vdW": [10.5, 11.6, 12.3], "spread": [2.4, null, null]}}}, "fastest_reaction_by_r²SCAN+rVV10_at_250_C": {"equation": "RuCp₂ → C₁₀H₉Ru* + H*, by C–H scission", "doubts": ["Some of these results are doubtful; see the notes after them."], "sort": "scission of one of its C–H bonds", "lengths_at_its_top_Å": {"C–H, parting": 1.7}, "reaction_energy_eV": {"r²SCAN+rVV10": 2.03, "rev-vdW-DF2": 2.42, "optB88-vdW": 2.33, "spread": "0.39 eV (19%)"}, "vibrations": "estimated", "log10_prefactor_per_second_at_250_C": 10.9, "notes_on_the_results": {"doubts": ["By r²SCAN+rVV10 at 250 °C its H could return within a second, so its rate holds only if that H is carried off."]}}}, "SiO₂": {"note": "These take the layer as given, though r²SCAN+rVV10 doesn't show it to stay at 150 or 250 or 350 °C.", "cell": "1.45 nm², with 121 atoms in the slab and its layer, 1×1 k-points and a cutoff of 540 eV", "whole_molecule": {"shortest_distances_Å": {"its H to the face's Si": 3.01}, "height_of_its_Ru_above_the_undisturbed_layer's_highest_heavy_atom_Å": 0.1, "bader_charge_of_the_bound_molecule_e": 0.01, "binding_energy_eV": {"r²SCAN+rVV10": -0.61, "rev-vdW-DF2": -0.55, "optB88-vdW": -0.83, "HSE06-D3(BJ)": -0.69, "ωB97M-V": -0.7, "spread": "0.28 eV (46%)"}, "vibrations": "estimated", "desorption": {"log10_prefactor_per_second_at_250_C": 16.3, "log10_rate_constant_per_second": {"r²SCAN+rVV10": [10.4, 11.6, 12.3], "rev-vdW-DF2": [11.1, 12.1, 12.7], "optB88-vdW": [7.8, 9.4, 10.5], "HSE06-D3(BJ)": [9.4, 10.8, 11.6], "ωB97M-V": [9.3, 10.7, 11.6], "spread": [3.3, 2.7, 2.2]}}}, "fastest_reaction_by_r²SCAN+rVV10_at_250_C": {"equation": "O–H* + RuCp₂ → O–Ru(C₅H₅)* + CpH", "sort": "exchange of its C₅H₅ with the face's O–H", "lengths_at_its_top_Å": {"O–H, parting": 1.23, "H–C, forming": 1.37, "Ru–O, forming": 2.23}, "reaction_energy_with_the_by_product_in_the_gas_eV": {"r²SCAN+rVV10": 1.96, "rev-vdW-DF2": 1.88, "optB88-vdW": 1.57, "HSE06-D3(BJ)": 2.0, "ωB97M-V": 2.03, "spread": "0.46 eV (23%)"}, "desorption_barrier_of_the_by_product_eV": {"r²SCAN+rVV10": 1.3, "rev-vdW-DF2": 1.22, "optB88-vdW": 1.27, "HSE06-D3(BJ)": 1.14, "ωB97M-V": 1.15, "spread": "0.16 eV (12%)"}, "vibrations": "estimated", "log10_prefactor_per_second_at_250_C": 12.2}}}, "comparison": {"about": "These are calculated steps on ideal slabs, and no forecast of whether or where a film grows, even where the methods agree. A rule that we built on such steps called 22 of 50 published cases of selective deposition rightly (44%), where always saying “no selectivity” gets 25. What follows comes from the same states as the rates above. The precursor's uptake is how often an empty site gains it for at least a second. Where the bound molecule stays that long, every collision is assumed to count, less any that a calculated saddle before that state turns back. Otherwise it's the collisions times the chance of its likeliest reaction that leaves its central atom there. It has a range where a product can fall back or carry that atom off, or where the whole molecule, if it ignored its neighbours, would fill most sites but leaves within a second, as the further step that uses that state up takes a second or no time. Where r²SCAN+rVV10 has a by-product leave within that second, its calculated exit is the further step, and gives no range. By our own criterion the inhibitor stays where a lone molecule takes the layer's form within 100 s at 100 Pa, and then can't return to the gas within a second. A form that loses an H to a metal, or an acidic one to a bare metallic nitride's N or a metal's adsorbed O (whose hop to the metal is assumed), stays instead unless it's over 0.2 eV uphill in free energy, with that H adsorbed or gone as H₂ at 0.1 Pa, and always where we lack the H's energy. The layer is then taken to be complete, unless heat removes one of its molecules, or takes one over the top of a scission on a metal (other than a β hydrogen's), within a second, which may only thin it, and the precursor then has no rate. Nor has it where a form that wouldn't last crosses such a top, or loses one of two fragments other than H, sooner than it returns to the gas. Otherwise, where no form stays the surface is taken to be clean, though a few molecules may still break there, and where only another form does, whose layer wasn't calculated, the precursor has no rate. A layer is full by our own cut-off on what a further molecule gains, and a missing molecule's site is as it was before the inhibitor came. Further bonds, cross-links and reactions of a molecule's leftover ligands are left out, and only a few sorts of loss were searched. A form that has given off a by-product is assumed not to return, though on a hydroxylated oxide it might, by taking a neighbouring OH's proton.", "the_inhibitor's_fate": {"Ru(0001)": {"note": "These leave out a possible way of decomposing, which wasn't searched.", "r²SCAN+rVV10": ["stays", "stays", "stays"], "rev-vdW-DF2": ["stays", "stays", "stays"], "optB88-vdW": ["stays", "stays", "stays"]}, "SiO₂": {"r²SCAN+rVV10": ["is thinned by heat", "is thinned by heat", "is thinned by heat"], "rev-vdW-DF2": ["is thinned by heat", "is thinned by heat", "is thinned by heat"], "optB88-vdW": ["is thinned by heat", "is thinned by heat", "is thinned by heat"], "HSE06-D3(BJ)": ["stays", "is thinned by heat", "is thinned by heat"], "ωB97M-V": ["is thinned by heat", "is thinned by heat", "is thinned by heat"]}}, "log10_of_the_precursor's_uptake_on_Ru(0001)_over_that_on_SiO₂": {"without the inhibitor": {"r²SCAN+rVV10": ["12.3 to 17.2", 14.6, 12.2], "rev-vdW-DF2": ["13.1 to 17.4", 14.6, 12.2], "optB88-vdW": ["8.4 to 13.1", 11.6, 9.7], "spread": [4.7, 3.0, 2.5]}}, "at_250_C": {"the inhibitor": "By r²SCAN+rVV10, on Ru(0001) the inhibitor stays, and on SiO₂ it is thinned by heat. On Ru(0001) the layer may decompose far sooner than calculated, by a scission that wasn't searched. On SiO₂ heat removes a better-held molecule of the layer in about 10^-3 s (C₂H₃O₂* + H* → AcOH, +1.6 eV), but that uses up the acidic H, and so only thins it. What that leaves can differ from the calculated gap. The film's own surface is like Ru(0001), so in this model further doses of the inhibitor would fare on the film as they do there.", "without the inhibitor": "By r²SCAN+rVV10, on Ru(0001) the precursor binds by 2.7 eV and stays, and is assumed to be taken up at every collision, which is an upper limit, as any barrier on its way in is left out. On Ru(0001) its bound state already has a bond far longer than in the gas, and so is partly reacted. On SiO₂ the precursor is taken up by reacting (O–H* + RuCp₂ → O–Ru(C₅H₅)* + CpH), at under 10^-10 s⁻¹. Its calculated uptake is at least tenfold faster on Ru(0001) by all 3 methods."}}}